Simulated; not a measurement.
{"formula": "Pd6Au5Sb", "space_group": "Immm", "property": "Mössbauer parameters", "of": {"nucleus": "121Sb"}, "method": {"name": "r²SCAN", "program": "dft", "known_error": "In our tests its isomer shifts missed 16 measured ones by 0.5 mm/s on average, and its quadrupole couplings missed 83 measured ones of various elements, three of them Sb's, by 10% in the median."}, "notes": ["The parameters are for atoms at rest. Velocities are for the γ ray of 37.13 keV. The coupling is eQVzz, for the ground level's tabulated quadrupole moment Q of −543 mb (Stone, IAEA, INDC(NDS)-0833, 2021).", "The isomer shift is against InSb, from the density at the nucleus by a straight line that is fitted to the measured shifts of 16 sites. In our tests that line put InSb itself at +0.47 mm/s, and not at zero. How well it ranks similar crystals hasn't been tested.", "Spin–orbit coupling is left out, which can move the gradients at and beside Au and Sb. In our tests it moved some heavy elements' by next to nothing, and Bi's in Bi₂Se₃ by over half."], "values": {"sites": {"Sb": {"isomer_shift_mm_per_s": 1.17, "quadrupole_coupling_mm_per_s": 3.97, "Vzz_1e21_V_per_m2": -9.05, "asymmetry": 0.58, "Vzz_axis": "along b"}}}, "structure": {"cell": {"a": 4.301, "b": 7.267, "c": 12.67}, "sites": [["Pd", "4g", 0, 0.2728, 0], ["Pd", "8l", 0, 0.2372, 0.3401], ["Au", "2b", 0, 0.5, 0.5], ["Au", "4i", 0, 0, 0.16], ["Au", "4j", 0.5, 0, 0.3149], ["Sb", "2c", 0.5, 0.5, 0]], "relaxed_in": "r²SCAN", "starting_structure": "a calculated one from the Alexandria database"}, "ground_state": {"method": "r²SCAN", "program": "dft", "energy_above_hull_meV_per_atom": 0, "magnetic_order": "none"}, "notes_on_the_results": {"notes": ["By Löwdin's projections, Sb's valence shell holds 1.56 s and 3.20 p electrons, of which the p orbital along the axis of Vzz holds 1.10 electrons, and the two across it 1.05 each on average. These counts move charge from anions to cations, so they compare only between sites with like neighbours, and to about 0.03 electron. In our tests an imbalance of under 0.2 electron followed the gradient poorly. In a few test crystals an s electron was worth about −19 mm/s of shift, and a p electron +1."]}, "run_times": {"this_property": ["r²SCAN single point with electric field gradients, 2 runs (12 atoms): 11 s (480 k-points) and 18 s (960 k-points) on 16 vCPUs (AMD EPYC).", "r²SCAN single point (12 atoms, 480 k-points): 17 s on 16 vCPUs (AMD EPYC).", "Together these used 12 vCPU-minutes."]}}